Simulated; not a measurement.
{"formula": "Au2O(SeO3)2", "space_group": "Pba2", "property": "infrared spectrum", "method": {"name": "r²SCAN+rVV10, from the harmonic vibrations at Γ and the Born charges, with the response to a field in r²SCAN", "program": "dft", "known_error": "In our tests of r²SCAN on 200 measured infrared and Raman lines of 41 crystals, half of the frequencies were within 1.6% and nine in ten within 7%, soft ones worst, but no intensity was compared with a measurement."}, "notes": ["By symmetry, the optical modes are 16A2, seen in Raman spectra alone; and 15A1 + 16B1 + 16B2, seen in both Raman and infrared spectra.", "Only a few kinds of bond are examined in naming a mode's motion, so it may also stretch others.", "The lines are at their harmonic, transverse frequencies. Stability away from Γ wasn't calculated. Intensities are areas, averaged over directions and for a mole of the formula as it's written. A relative one has the largest as 100, and is null where symmetry forbids the line. Brackets give the direction of the field that is absorbed. Only the main shares of the kinetic energy are given.", "The values leave out spin–orbit coupling.", "The remaining notes are on the crystal's structure and ground state.", "In our tests on compounds of Rh, Ir, Pd, Pt or Au with oxygen or a halogen, the gap in r²SCAN+rVV10 was typically 30 to 50% narrower than HSE06's, which may itself be too wide."], "structure": {"cell": {"a": 6.911, "b": 11.419, "c": 3.977}, "sites": [["Au", "4c", 0.1927, 0.0645, 0], ["Se", "4c", 0.1059, 0.3271, 0.2644], ["O", "2a", 0, 0, 0.6879], ["O", "4c", 0.0324, 0.2107, 0.0148], ["O", "4c", 0.1223, 0.6247, 0.3614], ["O", "4c", 0.1587, 0.4173, 0.9298]], "relaxed_in": "r²SCAN+rVV10", "starting_structure": "a calculated one from the Materials Project"}, "values": {"infrared_active_lines": 47, "strongest_line_cm-1": 658, "its_intensity_km_per_mol": 2661, "total_intensity_km_per_mol": 6434, "highest_polar_longitudinal_frequency_cm-1": 811, "lines": [{"frequency_cm-1": 46, "symmetry": "A2", "relative_intensity": null, "raman_active": true, "kinetic_energy": "Au 61%, Se 23%, O 16%"}, {"frequency_cm-1": 46, "symmetry": "B1 (∥ a)", "relative_intensity": 0, "raman_active": true, "kinetic_energy": "Se 44%, O 32%, Au 25%", "motion": "shifts SeO₃ groups"}, {"frequency_cm-1": 63, "symmetry": "B2 (∥ b)", "relative_intensity": 0, "raman_active": true, "kinetic_energy": "Au 70%, O 18%"}, {"frequency_cm-1": 64, "symmetry": "A2", "relative_intensity": null, "raman_active": true, "kinetic_energy": "Se 39%, O 37%, Au 23%"}, {"frequency_cm-1": 78, "symmetry": "B2 (∥ b)", "relative_intensity": 0, "raman_active": true, "kinetic_energy": "Au 58%, Se 28%"}, {"frequency_cm-1": 87, "symmetry": "B1 (∥ a)", "relative_intensity": 0, "raman_active": true, "kinetic_energy": "Au 61%, Se 27%"}, {"frequency_cm-1": 97, "symmetry": "A1 (∥ c)", "relative_intensity": 0, "raman_active": true, "kinetic_energy": "Au 71%"}, {"frequency_cm-1": 114, "symmetry": "A2", "relative_intensity": null, "raman_active": true, "kinetic_energy": "Au 56%, O 27%, Se 16%"}, {"frequency_cm-1": 115, "symmetry": "A1 (∥ c)", "relative_intensity": 0, "raman_active": true, "kinetic_energy": "Se 49%, Au 34%, O 17%", "motion": "shifts SeO₃ groups"}, {"frequency_cm-1": 134, "symmetry": "B1 (∥ a)", "relative_intensity": 0, "raman_active": true, "kinetic_energy": "Au 78%, O 15%"}, {"frequency_cm-1": 134, "symmetry": "B2 (∥ b)", "relative_intensity": 0, "raman_active": true, "kinetic_energy": "Se 47%, Au 37%, O 16%", "motion": "shifts SeO₃ groups"}, {"frequency_cm-1": 145, "symmetry": "A2", "relative_intensity": null, "raman_active": true, "kinetic_energy": "Au 77%, Se 16%"}, {"frequency_cm-1": 149, "symmetry": "A1 (∥ c)", "relative_intensity": 0, "raman_active": true, "kinetic_energy": "Se 49%, Au 39%"}, {"frequency_cm-1": 152, "symmetry": "A1 (∥ c)", "relative_intensity": 0, "raman_active": true, "kinetic_energy": "O 51%, Se 30%, Au 19%"}, {"frequency_cm-1": 162, "symmetry": "B1 (∥ a)", "relative_intensity": 0, "raman_active": true, "kinetic_energy": "Se 51%, O 38%", "motion": "shifts SeO₃ groups"}, {"frequency_cm-1": 164, "symmetry": "B2 (∥ b)", "relative_intensity": 0, "raman_active": true, "kinetic_energy": "O 50%, Se 37%"}, {"frequency_cm-1": 166, "symmetry": "A2", "relative_intensity": null, "raman_active": true, "kinetic_energy": "Se 67%, O 23%", "motion": "shifts SeO₃ groups"}, {"frequency_cm-1": 188, "symmetry": "A1 (∥ c)", "relative_intensity": 0, "raman_active": true, "kinetic_energy": "O 56%, Se 24%, Au 21%"}, {"frequency_cm-1": 189, "symmetry": "B2 (∥ b)", "relative_intensity": 0, "raman_active": true, "kinetic_energy": "O 47%, Se 39%", "motion": "shifts SeO₃ groups"}, {"frequency_cm-1": 192, "symmetry": "B1 (∥ a)", "relative_intensity": 0, "raman_active": true, "kinetic_energy": "O 63%, Au 19%, Se 19%"}, {"frequency_cm-1": 195, "symmetry": "A2", "relative_intensity": null, "raman_active": true, "kinetic_energy": "O 59%, Se 28%"}, {"frequency_cm-1": 209, "symmetry": "B2 (∥ b)", "relative_intensity": 0, "raman_active": true, "kinetic_energy": "O 79%, Se 16%", "motion": "turns SeO₃ groups"}, {"frequency_cm-1": 226, "symmetry": "B1 (∥ a)", "relative_intensity": 0, "raman_active": true, "kinetic_energy": "O 47%, Se 34%, Au 19%"}, {"frequency_cm-1": 231, "symmetry": "A2", "relative_intensity": null, "raman_active": true, "kinetic_energy": "O 51%, Se 26%, Au 23%"}, {"frequency_cm-1": 251, "symmetry": "A1 (∥ c)", "relative_intensity": 0, "raman_active": true, "kinetic_energy": "O 58%, Se 25%, Au 17%"}, {"frequency_cm-1": 252, "symmetry": "B2 (∥ b)", "relative_intensity": 4, "raman_active": true, "kinetic_energy": "O 96%"}, {"frequency_cm-1": 262, "symmetry": "B1 (∥ a)", "relative_intensity": 2, "raman_active": true, "kinetic_energy": "O 85%"}, {"frequency_cm-1": 263, "symmetry": "A1 (∥ c)", "relative_intensity": 0, "raman_active": true, "kinetic_energy": "O 67%, Se 20%"}, {"frequency_cm-1": 267, "symmetry": "B1 (∥ a)", "relative_intensity": 0, "raman_active": true, "kinetic_energy": "O 72%, Se 26%"}, {"frequency_cm-1": 277, "symmetry": "B2 (∥ b)", "relative_intensity": 0, "raman_active": true, "kinetic_energy": "O 48%, Se 39%"}, {"frequency_cm-1": 286, "symmetry": "A2", "relative_intensity": null, "raman_active": true, "kinetic_energy": "O 72%, Se 15%"}, {"frequency_cm-1": 333, "symmetry": "B1 (∥ a)", "relative_intensity": 0, "raman_active": true, "kinetic_energy": "O 91%"}, {"frequency_cm-1": 336, "symmetry": "A1 (∥ c)", "relative_intensity": 0, "raman_active": true, "kinetic_energy": "O 82%"}, {"frequency_cm-1": 336, "symmetry": "B2 (∥ b)", "relative_intensity": 9, "raman_active": true, "kinetic_energy": "O 91%"}, {"frequency_cm-1": 362, "symmetry": "A2", "relative_intensity": null, "raman_active": true, "kinetic_energy": "O 81%", "motion": "bends SeO₃ groups"}, {"frequency_cm-1": 465, "symmetry": "A2", "relative_intensity": null, "raman_active": true, "kinetic_energy": "O 95%"}, {"frequency_cm-1": 473, "symmetry": "B2 (∥ b)", "relative_intensity": 1, "raman_active": true, "kinetic_energy": "O 93%", "motion": "stretches Au–O"}, {"frequency_cm-1": 474, "symmetry": "A1 (∥ c)", "relative_intensity": 0, "raman_active": true, "kinetic_energy": "O 98%"}, {"frequency_cm-1": 480, "symmetry": "B1 (∥ a)", "relative_intensity": 0, "raman_active": true, "kinetic_energy": "O 92%"}, {"frequency_cm-1": 501, "symmetry": "B1 (∥ a)", "relative_intensity": 2, "raman_active": true, "kinetic_energy": "O 94%"}, {"frequency_cm-1": 505, "symmetry": "A2", "relative_intensity": null, "raman_active": true, "kinetic_energy": "O 95%"}, {"frequency_cm-1": 529, "symmetry": "A1 (∥ c)", "relative_intensity": 0, "raman_active": true, "kinetic_energy": "O 84%", "motion": "stretches Au–O"}, {"frequency_cm-1": 532, "symmetry": "B2 (∥ b)", "relative_intensity": 2, "raman_active": true, "kinetic_energy": "O 83%", "motion": "stretches Au–O"}, {"frequency_cm-1": 537, "symmetry": "A1 (∥ c)", "relative_intensity": 0, "raman_active": true, "kinetic_energy": "O 89%", "motion": "stretches Au–O"}, {"frequency_cm-1": 558, "symmetry": "A2", "relative_intensity": null, "raman_active": true, "kinetic_energy": "O 87%", "motion": "stretches Au–O"}, {"frequency_cm-1": 561, "symmetry": "B2 (∥ b)", "relative_intensity": 0, "raman_active": true, "kinetic_energy": "O 86%", "motion": "bends SeO₃ groups"}, {"frequency_cm-1": 572, "symmetry": "B1 (∥ a)", "relative_intensity": 0, "raman_active": true, "kinetic_energy": "O 80%, Se 16%", "motion": "bends SeO₃ groups"}, {"frequency_cm-1": 581, "symmetry": "A1 (∥ c)", "relative_intensity": 11, "raman_active": true, "kinetic_energy": "O 86%", "motion": "stretches Au–O"}, {"frequency_cm-1": 584, "symmetry": "A2", "relative_intensity": null, "raman_active": true, "kinetic_energy": "O 82%", "motion": "bends SeO₃ groups"}, {"frequency_cm-1": 598, "symmetry": "B2 (∥ b)", "relative_intensity": 4, "raman_active": true, "kinetic_energy": "O 93%", "motion": "stretches Au–O"}, {"frequency_cm-1": 601, "symmetry": "B1 (∥ a)", "relative_intensity": 22, "raman_active": true, "kinetic_energy": "O 92%", "motion": "stretches Au–O"}, {"frequency_cm-1": 658, "symmetry": "B2 (∥ b)", "relative_intensity": 100, "raman_active": true, "kinetic_energy": "O 89%", "motion": "stretches Se–O antisymmetrically"}, {"frequency_cm-1": 660, "symmetry": "A1 (∥ c)", "relative_intensity": 0, "raman_active": true, "kinetic_energy": "O 88%", "motion": "stretches Se–O antisymmetrically"}, {"frequency_cm-1": 680, "symmetry": "B1 (∥ a)", "relative_intensity": 54, "raman_active": true, "kinetic_energy": "O 88%", "motion": "stretches Se–O antisymmetrically"}, {"frequency_cm-1": 702, "symmetry": "A1 (∥ c)", "relative_intensity": 2, "raman_active": true, "kinetic_energy": "O 88%", "motion": "stretches Se–O antisymmetrically"}, {"frequency_cm-1": 704, "symmetry": "A2", "relative_intensity": null, "raman_active": true, "kinetic_energy": "O 88%", "motion": "stretches Se–O antisymmetrically"}, {"frequency_cm-1": 716, "symmetry": "B2 (∥ b)", "relative_intensity": 3, "raman_active": true, "kinetic_energy": "O 87%", "motion": "stretches Se–O antisymmetrically"}, {"frequency_cm-1": 735, "symmetry": "B1 (∥ a)", "relative_intensity": 14, "raman_active": true, "kinetic_energy": "O 90%", "motion": "stretches Se–O antisymmetrically"}, {"frequency_cm-1": 772, "symmetry": "A2", "relative_intensity": null, "raman_active": true, "kinetic_energy": "O 88%", "motion": "stretches Se–O antisymmetrically"}, {"frequency_cm-1": 797, "symmetry": "A2", "relative_intensity": null, "raman_active": true, "kinetic_energy": "O 92%", "motion": "stretches Se–O symmetrically"}, {"frequency_cm-1": 801, "symmetry": "B2 (∥ b)", "relative_intensity": 0, "raman_active": true, "kinetic_energy": "O 93%", "motion": "stretches Se–O symmetrically"}, {"frequency_cm-1": 802, "symmetry": "B1 (∥ a)", "relative_intensity": 0, "raman_active": true, "kinetic_energy": "O 92%", "motion": "stretches Se–O symmetrically"}, {"frequency_cm-1": 804, "symmetry": "A1 (∥ c)", "relative_intensity": 4, "raman_active": true, "kinetic_energy": "O 93%", "motion": "stretches Se–O symmetrically"}]}, "ground_state": {"method": "r²SCAN+rVV10", "program": "dft", "energy_above_hull_meV_per_atom": 5, "magnetic_order": "none"}, "notes_on_the_results": {"notes": ["The Born charges, as means over directions and each element's atoms, are 2.35 for Au, 3.19 for Se and −1.58 for O. A line's dipole needn't follow from the mean Born charges, since their principal values run from 0.63 to 3.67 for Au, from 1.58 to 4.14 for Se and from −3.57 to −0.44 for O."]}, "run_times": {"this_property": ["r²SCAN+rVV10 finite-difference Γ-point phonons with their ground state (22 atoms, 48 k-points): 4.8 min on 16 vCPUs (AMD EPYC).", "r²SCAN DFPT permittivity and Born charges with their ground state (22 atoms, 48 k-points, further k-points of its own for the field's response): 75 s on 16 vCPUs (AMD EPYC).", "Together these used 98 vCPU-minutes."]}}